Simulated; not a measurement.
{"formula": "C16H20CoMo6N6O22", "space_group": "P-1", "property": "magnetic ground state among collinear orders", "method": {"name": "r²SCAN+rVV10", "program": "dft", "known_error": "On insulators without a U in our tests, it told rightly whether a magnet has a net moment or is an antiferromagnet in 124 of 135, missed measured ordered moments by 0.4 μB on average, and gave an order to 9 of 22 that really have none. Its competing phases and elements may have used any of our builds. Put on one zero, their energies agreed within 0.13 meV per atom in nine of ten, but about one magnetic run in fifty ended in another state."}, "notes": ["The moments are spins alone, and a site's is that within a sphere whose radius is about 0.4 of its atom's shortest bond.", "A label such as O2 counts that element's sites, in the structure's order.", "Without a U, the gap in r²SCAN+rVV10 of a compound with moments on an open d shell can be several times too narrow."], "caution": "Some of these results are doubtful; see the notes after them.", "structure": {"cell": {"a": 7.59, "b": 9.994, "c": 10.152, "alpha": 106.77, "beta": 92.26, "gamma": 99.19}, "sites": [["Co", "1a", 0, 0, 0], ["Mo", "2i", -0.004, 0.0954, 0.3803], ["Mo", "2i", 0.3043, 0.1949, 0.6433], ["Mo", "2i", 0.5059, 0.9257, 0.642], ["C", "2i", 0.1603, 0.7199, 0.8872], ["C", "2i", 0.1685, 0.6069, 0.3022], ["C", "2i", 0.1851, 0.6418, 0.0689], ["C", "2i", 0.2195, 0.6133, 0.9306], ["C", "2i", 0.2152, 0.5373, 0.3932], ["C", "2i", 0.2245, 0.5698, 0.1685], ["C", "2i", 0.3243, 0.4603, 0.1316], ["C", "2i", 0.3704, 0.3965, 0.2277], ["O", "2i", -0.0018, 0.728, 0.5912], ["O", "2i", 0.0109, 0.0301, 0.2029], ["O", "2i", 0.0468, 0.1264, 0.5974], ["O", "2i", 0.2537, 0.96, 0.6198], ["O", "2i", 0.2586, 0.0882, 0.4101], ["O", "2i", 0.2613, 0.1009, 0.0154], ["O", "2i", 0.3173, 0.2371, 0.821], ["O", "2i", 0.3336, 0.3546, 0.6074], ["O", "2i", 0.4249, 0.7513, 0.6255], ["O", "2i", 0.4508, 0.9953, 0.1832], ["O", "2i", 0.4808, 0.8736, 0.4043], ["N", "2i", 0.0929, 0.8082, 0.9904], ["N", "2i", 0.1074, 0.7587, 0.0989], ["N", "2i", 0.3162, 0.4365, 0.355], ["H", "2i", 0.0697, 0.8143, 0.1907], ["H", "2i", 0.09, 0.6897, 0.3372], ["H", "2i", 0.1617, 0.7362, 0.7867], ["H", "2i", 0.1759, 0.5604, 0.4972], ["H", "2i", 0.2759, 0.5257, 0.8692], ["H", "2i", 0.3039, 0.1364, 0.9398], ["H", "2i", 0.351, 0.0564, 0.0497], ["H", "2i", 0.3497, 0.3884, 0.4269], ["H", "2i", 0.3658, 0.4237, 0.0285], ["H", "2i", 0.4507, 0.3144, 0.2078]], "relaxed_in": "r²SCAN+rVV10", "starting_structure": "a measured one from the Crystallography Open Database"}, "values": {"magnetic_order": "ferromagnetic", "kind_of_order_is_decided_in_this_method": false, "net_moment_μB_per_formula_unit": 3.0, "magnetisation_T": 0.048, "site_moments_μB": {"Co": 2.57, "O2": 0.04, "N1": 0.03}, "list_of_orders": [{"order": "spins opposed in all of the Co–Co pairs at 7.59 Å, none at 9.99 Å and all at 10.15 Å", "energy_meV_per_magnetic_atom": -0.1}, {"order": "spins opposed in none of the Co–Co pairs at 7.59 Å, all at 9.99 Å and all at 10.15 Å", "energy_meV_per_magnetic_atom": -0.1}, {"order": "spins opposed in all of the Co–Co pairs at 7.59 Å, all at 9.99 Å and all at 10.15 Å", "energy_meV_per_magnetic_atom": 0.0}, {"order": "spins opposed in none of the Co–Co pairs at 7.59 Å, none at 9.99 Å and all at 10.15 Å", "energy_meV_per_magnetic_atom": 0.0}, {"order": "parallel spins", "energy_meV_per_magnetic_atom": 0}]}, "ground_state": {"method": "r²SCAN+rVV10", "program": "dft", "energy_above_hull_meV_per_atom": 151}, "notes_on_the_results": {"notes": ["By their coarse meshes of k-points, the list's energies can be several meV off.", "The magnetic order is undecided, since the lowest states are too close to rank with confidence. One of them has opposed spins and no net moment, and the values are for another. The spins lie 7.6 Å or more apart and hardly couple, so they would be paramagnetic at all but the lowest temperatures.", "This is the lowest state found from nine collinear starts. The list's distances and energies, per Co, are from rougher runs with fewer k-points, on the structure relaxed from parallel spins. With the full k-points, and relaxed only where that promised a gain, the best other state lies within 0.1 meV per Co of it. The gap depends on the order: in r²SCAN+rVV10 and on the same k-points, another state, with opposed spins and no net moment, has a gap that is 0.06 eV wider. The list leaves out further states, from 0.0 up.", "Other spin states of Co were relaxed from the one that is given, of a net 3 μB per Co, with any net moment held. They kept its symmetry, so another distortion could lower them. The state of 1 μB lies 215 meV per Co higher. Holding a net 5 μB per Co in place of 3 costs 2.2 eV with no atom moved, so that wasn't relaxed."]}}